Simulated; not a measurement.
{"formula": "Rb3ZnF7", "space_group": "P4/mbm", "property": "relaxed structure and formation energy", "method": {"name": "r²SCAN", "program": "dft", "known_error": "On oxides and halides in our tests, it missed measured formation enthalpies by 0.07 eV per atom and volumes by 1% on average. Its competing phases and elements may have used any of our builds. Put on one zero, their energies agreed within 0.13 meV per atom in nine of ten, but about one magnetic run in fifty ended in another state."}, "notes": ["A learned potential took the relaxation's first steps, and DFT finished it. No distortion of lower symmetry was looked for, except any that an order of spins or orbitals brings, so the crystal may be unstable against one.", "The hull is built from a list of measured and predicted phases of these elements, in the same method. Most of those were relaxed by a learned potential and then loosely by DFT, which in a few left the potential's cell as it was.", "A label such as Rb1 counts that element's sites, in the structure's order.", "The formation energy is relative to bcc Rb, hcp Zn and F₂ molecules.", "Our list of phases has no other structure of this formula, so none was compared.", "Without a U, r²SCAN can turn an insulating oxide or halide with moments into a metal.", "r²SCAN can give a metal moments that are too large, or that the real one lacks, and can choose the wrong order."], "caution": "Some of these results are doubtful; see the notes after them.", "values": {"formation_energy_eV_per_atom": -2.373, "energy_above_hull_meV_per_atom": 34, "cohesive_energy_eV_per_atom": 3.27, "band_gap_eV": 0.0, "states_at_fermi_level_per_eV_per_atom": 0.72, "unenhanced_sommerfeld_coefficient_mJ_per_K2_per_mol_of_atoms": 1.7, "density_g_per_cm3": 4.0, "volume_Å3_per_atom": 17.16, "magnetic_order": "ferromagnetic", "kind_of_order_is_decided_in_this_method": true, "net_moment_μB_per_formula_unit": 2.0, "dimensions_of_bonding": 3, "is_polar": false, "nearest_neighbours_Å": {"Zn–F": 1.87, "Rb–F": 2.77}, "neighbours": {"Rb1": "6 F (2 at 2.97 and 4 at 2.98 Å) [RbF₆ octahedron; 8 more F at 3.48 Å]", "Rb2": "10 F at 2.77 to 2.98 Å", "Zn": "6 F (2 at 1.87 and 4 at 1.89 Å) [ZnF₆ octahedron]", "F1": "6 Rb (4 at 2.92 and 2 at 2.97 Å)", "F2": "1 Zn at 1.87 Å and 4 Rb at 2.98 Å", "F3": "1 Zn at 1.89 Å and 3 Rb (1 at 2.77 and 2 at 2.93 Å)"}, "shortest_distances_of_other_pairs_Å": {"Rb–Zn": 3.62}, "lowest_mixture_of_other_formulas": [{"formula": "Rb2ZnF5", "space_group": "P4/mmm", "share_of_atoms": 0.727, "formation_energy_eV_per_atom": -2.545, "structure_is_from": "Alexandria"}, {"formula": "RbF2", "space_group": "I4/mmm", "share_of_atoms": 0.273, "formation_energy_eV_per_atom": -2.038, "structure_is_from": "Alexandria"}], "energy_above_that_mixture_meV_per_atom": 34}, "structure": {"cell": {"a": 7.974, "c": 5.938}, "sites": [["Rb", "2a", 0, 0, 0], ["Rb", "4h", 0.1837, 0.6837, 0.5], ["Zn", "2d", 0, 0.5, 0], ["F", "2b", 0, 0, 0.5], ["F", "4g", 0.1657, 0.6657, 0], ["F", "8k", 0.384, 0.884, 0.2292]], "relaxed_in": "r²SCAN", "before_relaxation": {"source": "a calculated one from the Alexandria database", "space_group": "P4/mbm", "cell": {"a": 8.139, "c": 6.092}, "sites": [["Rb", "2a", 0, 0, 0], ["Rb", "4h", 0.1827, 0.6827, 0.5], ["Zn", "2d", 0, 0.5, 0], ["F", "2b", 0, 0, 0.5], ["F", "4g", 0.167, 0.667, 0], ["F", "8k", 0.3837, 0.8837, 0.2327]]}}, "notes_on_the_results": {"notes": ["The states at the Fermi level are averaged over about 0.1 eV. Its bands overlap so little that this average may be what gives it most of them, so they and the Sommerfeld coefficient are only rough.", "The relaxed crystal is itself among the listed phases, one from Alexandria.", "Any gap is under 0.05 eV, as the valence and conduction bands touch or nearly do. They are at most 0.01 eV apart."]}, "run_times": {"relaxation_and_ground_state": ["The learned potential PET-MAD, first guess at the structure, which DFT may not use (22 atoms): 10 s on 4 vCPUs (AMD EPYC).", "r²SCAN single point, 6 runs (22 atoms): from 16 s (48 k-points, light settings) to 52 s (48 k-points, spin-polarised, light settings) on 4 vCPUs (Intel Xeon), summing to 3.6 min.", "r²SCAN single point, 9 runs (spin-polarised): from 8 s (44 atoms, 36 k-points, light settings) to 3.8 min (88 atoms, 100 k-points) on 16 vCPUs, summing to 8.2 min.", "r²SCAN relaxation (22 atoms, 175 k-points, spin-polarised, 4 steps): 25 s on 16 vCPUs (Intel Xeon).", "r²SCAN single point with band energies, 2 runs (22 atoms, 400 k-points, spin-polarised): 46 s (bands at 3 k-points) and 91 s (bands at 89 k-points) on 16 vCPUs (Intel Xeon).", "Together these used 3.2 vCPU-hours."]}}